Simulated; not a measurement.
{"formula": "SrLaMnTiO6", "space_group": "P2/c", "property": "magnetic ground state among collinear orders", "method": {"name": "r²SCAN+U (U = 1.7 eV on Mn and 1.4 eV on Ti)", "program": "dft", "known_error": "On oxides and halides with a U in our tests, it told rightly whether a magnet has a net moment or is an antiferromagnet in 158 of 184, missed measured ordered moments by 0.3 μB on average, and gave an order to 10 of 11 that really have none. Its competing phases and elements may have used any of our builds. Put on one zero, their energies agreed within 0.13 meV per atom in nine of ten, but about one magnetic run in fifty ended in another state."}, "notes": ["The moments are spins alone, and a site's is that within a sphere whose radius is about 0.4 of its atom's shortest bond.", "A label such as O8 counts that element's sites, in the structure's order.", "The polarisation is averaged over about 0.1 eV."], "caution": "Some of these results are doubtful; see the notes after them.", "values": {"magnetic_order": "ferromagnetic", "kind_of_order_is_decided_in_this_method": false, "net_moment_μB_per_formula_unit": 4.0, "magnetisation_T": 0.39, "site_moments_μB": {"Mn": 3.46, "O8": -0.04}, "spin_polarisation_at_fermi_level_percent": 100, "whole_band_gap_of_the_insulating_spin_eV": 3.18, "list_of_orders": [{"order": "parallel spins", "energy_meV_per_magnetic_atom": 0}, {"order": "spins opposed in none of the Mn–Mn pairs at 3.92 Å, none at 3.95 Å and all at 8.72 Å", "energy_meV_per_magnetic_atom": 0.4}, {"order": "spins opposed in none of the Mn–Mn pairs at 3.92 Å, all at 3.95 Å and all at 8.72 Å", "energy_meV_per_magnetic_atom": 55}, {"order": "spins opposed in none of the Mn–Mn pairs at 3.92 Å, all at 3.95 Å and none at 8.72 Å", "energy_meV_per_magnetic_atom": 56}, {"order": "spins opposed in all of the Mn–Mn pairs at 3.92 Å, all at 3.95 Å and none at 8.72 Å", "energy_meV_per_magnetic_atom": 346}]}, "structure": {"cell": {"a": 7.858, "b": 11.044, "c": 5.53, "beta": 90.42}, "sites": [["Sr", "2e", 0, 0.1251, 0.25], ["Sr", "2f", 0.5, 0.1278, 0.25], ["La", "2e", 0, 0.6228, 0.25], ["La", "2f", 0.5, 0.6246, 0.25], ["Mn", "4g", 0.2507, 0.3744, 0.247], ["Ti", "4g", 0.2493, 0.1243, 0.756], ["O", "2e", 0, 0.3939, 0.25], ["O", "2e", 0, 0.8869, 0.25], ["O", "2f", 0.5, 0.366, 0.25], ["O", "2f", 0.5, 0.8579, 0.25], ["O", "4g", 0.2367, 0.2315, 0.0282], ["O", "4g", 0.2366, 0.2695, 0.551], ["O", "4g", 0.263, 0.016, 0.4722], ["O", "4g", 0.2634, 0.4809, 0.9562]], "relaxed_in": "r²SCAN+U (U = 1.7 eV on Mn and 1.4 eV on Ti)", "starting_structure": "a calculated one from the Materials Project"}, "ground_state": {"method": "r²SCAN+U", "program": "dft", "energy_above_hull_meV_per_atom": 10}, "notes_on_the_results": {"notes": ["By their coarse meshes of k-points, the list's energies can be several meV off.", "Learned potentials relaxed some other structures of this formula and put them higher, and DFT didn't calculate them, so one may still be lower.", "The magnetic order is undecided, since the lowest states are too close to rank with confidence. The values are for one of them. The pairs that O bridges at over 140° are Mn–O–Mn at 3.92 Å (161 to 175°) and 3.94 Å (168°).", "This is the lowest state found from 19 collinear starts. The list's distances and energies, per Mn, are from rougher runs with fewer k-points, on the structure relaxed from parallel spins. The list leaves out further states, from +69 up.", "The electrons with a U may settle in several states, and this is the lowest that a search found in this cell.", "The ground state's Fermi level lies about 1.6 eV above a gap of about 0.4 eV, with 4 electrons between them for every 40 atoms. It is a half-metal, with its gap in the minority spin.", "The crystal comes out as a metal with its U, which suits insulators: a U favours moments, and an order of charges or orbitals that would open a gap can be missed."]}}